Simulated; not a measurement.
{"formula": "Ti2MoC3", "space_group": "Pnma", "property": "Bader charges", "method": {"name": "r²SCAN, with Bader's analysis of the density", "program": "our DFT code", "known_error": "In our tests on over 100 crystals, our DFT code's and VASP's mean charges of an element differed by 0.01 e in the median, and by about 0.3 e at most, in perchlorates, where our DFT code's match a calculation with all the electrons."}, "notes": ["Sites are numbered by element in the order of the structure's list, and are given only where an element's atoms differ by 0.05 e or more.", "A Bader charge is not an oxidation state: in a salt it's usually smaller, and in an alloy it also counts how the atoms share the space.", "Our own script averages the atoms' charges, and gives any maximum of the density on a bond between two like atoms of a non-metal or metalloid to those atoms.", "Electrons between the atoms, as in an electride, count as an atom's unless the density has a maximum there."], "values": {"mean_charges_e": {"Ti": 1.77, "Mo": 1.58, "C": -1.71}, "charges_of_unlike_sites_e": {"C1": -1.66, "C2": -1.78, "C3": -1.69}, "mean_basin_volumes_Å3": {"Ti": 7.7, "Mo": 11.0, "C": 11.5}}, "structure": {"cell": {"a": 6.128, "b": 4.327, "c": 9.186}, "sites": [["Ti", "4c", 0.1211, 0.25, 0.249], ["Ti", "4c", 0.1261, 0.25, 0.5808], ["Mo", "4c", 0.1311, 0.25, 0.9067], ["C", "4c", 0.3733, 0.25, 0.4156], ["C", "4c", 0.3756, 0.25, 0.0835], ["C", "4c", 0.3762, 0.25, 0.7495]], "relaxed_in": "r²SCAN", "starting_structure": "a calculated one from the Alexandria database"}, "ground_state": {"method": "r²SCAN", "program": "our DFT code", "energy_above_hull_meV_per_atom": 78, "magnetic_order": "none"}, "notes_on_the_results": {"notes": ["The remaining notes are on the crystal's structure and ground state.", "The crystal lies 78 meV per atom above another structure of this formula, one from our own calculations in space group P6_3/mmc."]}, "run_times": {"this_property": ["Our DFT code, r²SCAN single point with Bader charges (24 atoms, 360 k-points): 23 s on 16 vCPUs (AMD EPYC)."]}}